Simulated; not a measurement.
{"formula": "YNiGaGe2", "space_group": "Cmmm", "property": "orbital make-up of the electronic states", "method": {"name": "r²SCAN, with Löwdin's projections of the states", "program": "our DFT code", "known_error": "In our tests on 61 crystals, our DFT code and VASP agreed within 0.05 eV on a centre and 1 point on a share nine times in ten, but another choice of orbitals often changes a share by 10 to 60% of itself, and typically moves a centre by 0.1 eV, or by 0.3 for an early metal's d and 0.7 for a metal's p."}, "notes": ["Our DFT code projects the states on free atoms' orbitals, made orthogonal by Löwdin's method, and our own script averages over energy, so counts and shares are approximate.", "A shell's centre is the mean energy of the middle 80% of its filled states, over all its element's atoms, and its marks are the means around their 10% and 90% points. Its count includes its share of the bonds, so a formally empty shell has one too.", "Energies are from the Fermi level, and states are counted down to −12 eV, or −17 for Y 4d, Ga 4s, Ga 4p, Ge 4s and Ge 4p. A shell may have gaps between its marks, so its centre is a mean and needn't be a level. Weight in a distant band can pull a mark far out, and the centre too.", "Densities of states are of both spins, and are converged to about 5%, except beside narrow peaks and in dips. Those at the Fermi level are averaged over about 0.1 eV, so beside a steep edge they take in its tail.", "The rest of the states lies in shells that aren't named, such as most elements' outer s, or in no orbital, as between the atoms. Most metals' empty p shells aren't projected on, so their neighbours' counts and shares take in part of that weight.", "The d shell of Y is wide enough to take in part of the neighbours' states, so its weight in the filled states and at the Fermi level can be too high."], "values": {"filled_shells": {"Y 4d": {"electrons_per_atom": 2.1, "centre_eV": -2.66, "lower_mark_eV": -8.1, "upper_mark_eV": -0.3}, "Ni 3d": {"electrons_per_atom": 8.9, "centre_eV": -2.17, "lower_mark_eV": -3.5, "upper_mark_eV": -0.9}, "Ga 4s": {"electrons_per_atom": 1.1, "centre_eV": -6.29, "lower_mark_eV": -9.6, "upper_mark_eV": -2.3}, "Ga 4p": {"electrons_per_atom": 2.2, "centre_eV": -3.23, "lower_mark_eV": -9.2, "upper_mark_eV": -0.5}, "Ge 4s": {"electrons_per_atom": 1.3, "centre_eV": -8.91, "lower_mark_eV": -11.2, "upper_mark_eV": -4.1}, "Ge 4p": {"electrons_per_atom": 2.8, "centre_eV": -3.34, "lower_mark_eV": -7.4, "upper_mark_eV": -0.8}}, "states_at_the_fermi_level_per_eV_per_atom": 0.4, "mean_states_per_eV_per_atom_in_ranges_from_the_fermi_level": {"−1.5 to 0 eV": 0.61, "−0.3 to 0 eV": 0.5, "0 to 0.3 eV": 0.37, "0 to 1.5 eV": 0.25}, "shares_at_the_fermi_level_percent": {"Y 4d": 30, "Ge 4p": 24, "Ni 3d": 23, "Ga 4p": 15, "Ge 4s": 2, "Ga 4s": 2, "the rest": 4}, "states_at_the_fermi_level_per_eV_per_atom_of_its_element": {"Y 4d": 0.59, "Ni 3d": 0.46, "Ga 4s": 0.036, "Ga 4p": 0.3, "Ge 4s": 0.024, "Ge 4p": 0.24}}, "structure": {"cell": {"a": 4.083, "b": 21.88, "c": 4.025}, "sites": [["Y", "4i", 0, 0.1684, 0], ["Ni", "4j", 0, 0.3876, 0.5], ["Ga", "4j", 0, 0.0559, 0.5], ["Ge", "4i", 0, 0.4428, 0], ["Ge", "4j", 0, 0.284, 0.5]], "relaxed_in": "r²SCAN", "starting_structure": "a calculated one, made by putting other elements into a structure from the Materials Project or the Crystallography Open Database and relaxing it with the learned potential PET-OMat"}, "ground_state": {"method": "r²SCAN", "program": "our DFT code", "energy_above_hull_meV_per_atom": 20, "magnetic_order": "none"}, "notes_on_the_results": {"notes": ["Within 1.5 eV of the Fermi level the density of states, per eV and atom and averaged over about 0.1 eV, is highest (0.82) at the lower end of that range. Within 1.5 eV of the Fermi level it is lowest (0.13) at +1.20 eV."]}, "run_times": {"this_property": ["Our DFT code, r²SCAN single point with density of states (10 atoms, 9×9×9 k-mesh, 16×16×16 k-mesh for the density of states): 52 s on 16 vCPUs (AMD EPYC)."]}}